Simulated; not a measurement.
{"formula": "Sr2RhIr3As4", "space_group": "P-4m2", "property": "magnetic moments under pressure", "method": {"name": "r²SCAN, from cells of slightly less and more volume with the shape and atoms relaxed, at 0 K", "program": "dft", "known_error": "In our tests of r²SCAN on three strongly magnetic metals, the net moment's fall with pressure was within 12% of the measured one in two of them, but three times too small in YFe₂, and in 29 crystals whose d ln m/d ln V was 1 or more, another meta-GGA found no magnetic order in half, and typically differed by a factor of two in the rest."}, "notes": ["The values leave out spin–orbit coupling."], "caution": "The crystal's structure or ground state is in some doubt; see the notes after the results.", "values": {"log_moment_slope_with_log_volume": null, "hydrostatic_bulk_modulus_GPa": 131}, "structure": {"cell": {"a": 4.357, "c": 9.911}, "sites": [["Sr", "2g", 0, 0.5, 0.257], ["Rh", "1a", 0, 0, 0], ["Ir", "1b", 0.5, 0.5, 0], ["Ir", "2g", 0, 0.5, 0.6159], ["As", "1c", 0.5, 0.5, 0.5], ["As", "1d", 0, 0, 0.5], ["As", "2g", 0, 0.5, 0.867]], "relaxed_in": "r²SCAN", "starting_structure": "a calculated one from the Alexandria database"}, "ground_state": {"method": "r²SCAN", "program": "dft", "energy_above_hull_meV_per_atom": 43, "magnetic_order": "ferromagnetic", "kind_of_order_is_decided_in_this_method": false}, "notes_on_the_results": {"notes": ["With 2% less and more volume (steps of 0.02 in ln V), and the shape and atoms relaxed, in the same magnetic order, the pressure changes by +2.74 and −2.49 GPa, which is a bulk modulus of 131 GPa. Each 1% of volume changes a by 0.39% and c by 0.22%.", "The moments are too weak for a slope, at 0.050 μB per atom. From the squeezed cell to the stretched one, the integral of the spin density's size is 0.039, 0.050 and 0.058 μB per atom.", "The remaining notes are on the crystal's structure and ground state.", "The magnetic order is undecided, since the lowest states are too close to rank with confidence. DFT often gives a metal weak moments that the real one lacks, so this one's may not be real."]}, "run_times": {"this_property": ["r²SCAN relaxation in a fixed cell, 7 runs (10 atoms, 486 k-points, spin-polarised): from 52 s (3 steps) to 87 s (2 steps) on 16 vCPUs (Intel Xeon), summing to 7.4 min."]}}